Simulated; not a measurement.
{"formula": "V3O7(OH)", "space_group": "P2_1/m", "property": "orbital make-up of the electronic states", "method": {"name": "r²SCAN+rVV10, with Löwdin's projections of the states", "program": "our DFT code", "known_error": "In our tests on 61 crystals, our DFT code and VASP agreed within 0.05 eV on a centre and 1 point on a share nine times in ten, but another choice of orbitals often changes a share by 10 to 60% of itself, and typically moves a centre by 0.1 eV, or by 0.3 for an early metal's d and 0.7 for a metal's p."}, "notes": ["Our DFT code projects the states on free atoms' orbitals, made orthogonal by Löwdin's method, and our own script averages over energy, so counts and shares are approximate.", "A shell's centre is the mean energy of the middle 80% of its filled states, over all its element's atoms, and its marks are the means around their 10% and 90% points. Its count includes its share of the bonds, so a formally empty shell has one too.", "What a shell has below the lowest energy that is counted, as in the 2s bands of N, O and F, is left out, so its count can be short.", "Energies are from the valence-band top, and states are counted down to −12 eV. A shell may have gaps between its marks, so its centre is a mean and needn't be a level. Weight in a distant band can pull a mark far out, and the centre too.", "The shares of the highest filled and the lowest empty state are means over any states that are degenerate with them. Those within 0.3 eV can differ, since a flatter band nearby can outweigh that state.", "The rest of the states lies in shells that aren't named, such as most elements' outer s, or in no orbital, as between the atoms. Most metals' empty p shells aren't projected on, so their neighbours' counts and shares take in part of that weight.", "The remaining notes are on the crystal's structure and ground state.", "In our tests on thirteen oxides of pentavalent V, the gap in r²SCAN was from 13% narrower than the measured one to 30% wider, and more often wider."], "structure": {"cell": {"a": 6.379, "b": 3.558, "c": 11.952, "beta": 104.4}, "sites": [["V", "2e", 0.1499, 0.25, 0.4197], ["V", "2e", 0.2589, 0.25, 0.6851], ["V", "2e", 0.3003, 0.25, 0.9634], ["O", "2e", 0.0938, 0.25, 0.8279], ["O", "2e", 0.171, 0.25, 0.0589], ["O", "2e", 0.279, 0.25, 0.3238], ["O", "2e", 0.3498, 0.25, 0.5578], ["O", "2e", 0.4709, 0.25, 0.789], ["O", "2e", 0.6133, 0.25, 0.0435], ["O", "2e", 0.8383, 0.25, 0.3252], ["O", "2e", 0.9314, 0.25, 0.5701], ["H", "2e", 0.9397, 0.25, 0.8237]], "relaxed_in": "r²SCAN+rVV10", "starting_structure": "a calculated one from the Open Quantum Materials Database"}, "values": {"filled_shells": {"V 3d": {"electrons_per_atom": 2.9, "centre_eV": -3.15, "lower_mark_eV": -4.8, "upper_mark_eV": -1.4}, "O 2p": {"electrons_per_atom": 4.7, "centre_eV": -2.39, "lower_mark_eV": -4.8, "upper_mark_eV": -0.6}, "H 1s": {"electrons_per_atom": 0.3, "centre_eV": -6.33, "lower_mark_eV": -6.5, "upper_mark_eV": -3.7}}, "shares_within_0.3_eV_of_the_valence_band_top_percent": {"O 2p": 96, "V 3d": 3, "the rest": 1}, "shares_within_0.3_eV_of_the_conduction_band_bottom_percent": {"V 3d": 88, "O 2p": 11, "the rest": 1}, "shares_of_the_highest_filled_state_percent": {"O 2p": 97, "V 3d": 2, "the rest": 1}, "shares_of_the_lowest_empty_state_percent": {"V 3d": 93, "O 2p": 6}}, "ground_state": {"method": "r²SCAN+rVV10", "program": "our DFT code", "energy_above_hull_meV_per_atom": 27, "magnetic_order": "none"}, "run_times": {"this_property": ["Our DFT code, r²SCAN+rVV10 single point with density of states (24 atoms, 84 k-points, 720-point k-mesh for the density of states): 62 s on 16 vCPUs (Intel Xeon)."]}}